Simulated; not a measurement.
{"material": "amorphous Hf₀.₉Al₀.₁O₁.₉₅ on 4H-SiC", "family": "amorphous insulators on GaN and silicon carbide", "design": {"channel": "4H-SiC", "host": "Hf", "guest": "Al", "share": 0.1, "nitrogen": 0}, "what": "one periodic stack of amorphous Hf₀.₉Al₀.₁O₁.₉₅ and 4H-SiC(0001), with two interfaces", "formula": "Al4Hf31C120H24O80Si120", "method": "Quenched from the melt with the learned potential PET-MAD, and partly relaxed in r²SCAN with the channel's inner planes held. The barriers use this stack's line-up, HSE06 edges for the channel, and dielectric-dependent PBE0 edges for the vibrating glass. The channel is two mirrored halves, whose backs are capped with hydrogen and face each other across a gap.", "check_against_measurements": {"summary": "Barriers for holes were compared with 18 photoemission values from three groups, mostly of simple oxides on GaN. A change of insulator within one group's values was 0.63 eV off, against 1.03 eV for predicting no change, but among the metal oxides alone it was hardly better than predicting no change. Barriers for electrons failed the same check (1.6 eV off, no better than no change), and oxynitrides, the interface's own dipole and the other properties are unchecked.", "properties": {"barrier for holes": {"bar": "missed, with an error in a change of 0.63 eV, where 0.5 was allowed and predicting no change gives 1.03", "least_change_taken_as_resolved": "0.65 eV"}}, "failed": {"barrier for electrons": "an error in a change of 1.63 eV, against a bar of 0.50 and 1.60 for predicting no change"}}, "known_limit": "Against 12 measured cases on GaN and SiC, ten of this method's conduction edges were within about 0.8 eV, as often high as low. MgO's was about 3 eV too low, and that of an oxide of Al and Ti 1.5 eV too high. So a change in the barrier for electrons between insulators was no better than predicting none.", "caveats": ["By our own rule, a cell is partly crystallised if its cations' strongest Bragg peak is over half a perfect crystal's. Glassy ones have 0.15 to 0.4 of it, and some lie between.", "The hybrid's gaps of these glasses can miss those of real films by about 2 eV either way. Silica's is 9.9 eV against a measured 8.9 (Afanas'ev and Stesmans, 2000), and MgO's barriers on GaN are 2.3 eV for holes and 0.1 for electrons, against a measured 1.2 and 2.8 (Supardan and colleagues, 2019)."], "against_photoemission": "This very pair wasn't compared. In the check's HfO₂ on 4H-SiC, the insulator's conduction edge over the channel's valence edge is 0.23 eV above one group's measured value, and the barrier for holes is 0.57 eV above one group's measured value. This design may miss by another amount.", "quench_ps": 13.8, "partly_crystallised": false, "strongest_bragg_peak_of_the_cations": 0.299, "barriers_ev": {"electrons": 0.485, "holes": 2.445}, "r2scan_gap_at_one_k_point_ev": 2.551, "largest_force_left_ev_angstrom": 0.097, "structure_from_learned_potential": {"lattice_angstrom": [[9.228, 5.328, 0.0], [-9.228, 5.328, 0.0], [0.0, 0.0, 45.519]], "sites_fractional": [["Si", 0.0004, 0.5049, 0.6016], ["Si", 0.1719, 0.8413, 0.6042], ["Si", 0.0013, 0.002, 0.6009], ["Si", 0.1746, 0.3401, 0.6008], ["Si", 0.3399, 0.672, 0.6028], ["Si", 0.3365, 0.1712, 0.6026], ["Si", 0.5031, 0.5018, 0.6013], ["Si", 0.6693, 0.8415, 0.6029], ["Si", 0.5006, 0.0063, 0.6013], ["Si", 0.6686, 0.3361, 0.6027], ["Si", 0.8356, 0.6707, 0.6026], ["Si", 0.8433, 0.1731, 0.6029], ["C", 0.1714, 0.6724, 0.5899], ["C", 0.3349, 0.005, 0.5879], ["C", 0.1697, 0.1706, 0.5884], ["C", 0.3391, 0.506, 0.5879], ["C", 0.5026, 0.8386, 0.5884], ["C", 0.5027, 0.3357, 0.588], ["C", 0.6689, 0.6727, 0.5892], ["C", 0.8349, 0.0044, 0.588], ["C", 0.6731, 0.1711, 0.5896], ["C", 0.8338, 0.5035, 0.5882], ["C", 0.0031, 0.8351, 0.5888], ["C", 0.0054, 0.3385, 0.5879], ["Si", 0.1677, 0.6681, 0.5475], ["Si", 0.3331, 0.0006, 0.5468], ["Si", 0.1673, 0.1673, 0.5468], ["Si", 0.3342, 0.5012, 0.5465], ["Si", 0.5003, 0.834, 0.5469], ["Si", 0.5004, 0.3334, 0.5467], ["Si", 0.6671, 0.668, 0.5471], ["Si", 0.833, 0.0007, 0.5467], ["Si", 0.6681, 0.1676, 0.5472], ["Si", 0.8331, 0.5006, 0.5468], ["Si", 0.0007, 0.8331, 0.5471], ["Si", 0.0005, 0.3338, 0.5466], ["C", 0.1667, 0.5, 0.533], ["C", 0.3333, 0.8333, 0.533], ["C", 0.1667, 1.0, 0.533], ["C", 0.3333, 0.3333, 0.533], ["C", 0.5, 0.6667, 0.533], ["C", 0.5, 0.1667, 0.533], ["C", 0.6667, 0.5, 0.533], ["C", 0.8333, 0.8333, 0.533], ["C", 0.6667, 1.0, 0.533], ["C", 0.8333, 0.3333, 0.533], ["C", 0.0, 0.6667, 0.533], ["C", 0.0, 0.1667, 0.533], ["Si", 0.1667, 0.5, 0.4914], ["Si", 0.3333, 0.8333, 0.4914], ["Si", 0.1667, 1.0, 0.4914], ["Si", 0.3333, 0.3333, 0.4914], ["Si", 0.5, 0.6667, 0.4914], ["Si", 0.5, 0.1667, 0.4914], ["Si", 0.6667, 0.5, 0.4914], ["Si", 0.8333, 0.8333, 0.4914], ["Si", 0.6667, 1.0, 0.4914], ["Si", 0.8333, 0.3333, 0.4914], ["Si", 0.0, 0.6667, 0.4914], ["Si", 0.0, 0.1667, 0.4914], ["C", 0.1667, 0.6667, 0.4776], ["C", 0.3333, 0.0, 0.4776], ["C", 0.1667, 0.1667, 0.4776], ["C", 0.3333, 0.5, 0.4776], ["C", 0.5, 0.8333, 0.4776], ["C", 0.5, 0.3333, 0.4776], ["C", 0.6667, 0.6667, 0.4776], ["C", 0.8333, 0.0, 0.4776], ["C", 0.6667, 0.1667, 0.4776], ["C", 0.8333, 0.5, 0.4776], ["C", 0.0, 0.8333, 0.4776], ["C", 0.0, 0.3333, 0.4776], ["Si", 0.1667, 0.6667, 0.4361], ["Si", 0.3333, 0.0, 0.4361], ["Si", 0.1667, 0.1667, 0.4361], ["Si", 0.3333, 0.5, 0.4361], ["Si", 0.5, 0.8333, 0.4361], ["Si", 0.5, 0.3333, 0.4361], ["Si", 0.6667, 0.6667, 0.4361], ["Si", 0.8333, 0.0, 0.4361], ["Si", 0.6667, 0.1667, 0.4361], ["Si", 0.8333, 0.5, 0.4361], ["Si", 0.0, 0.8333, 0.4361], ["Si", 0.0, 0.3333, 0.4361], ["C", 1.0, 0.5, 0.4224], ["C", 0.1667, 0.8333, 0.4224], ["C", 0.0, 0.0, 0.4224], ["C", 0.1667, 0.3333, 0.4224], ["C", 0.3333, 0.6667, 0.4224], ["C", 0.3333, 0.1667, 0.4224], ["C", 0.5, 0.5, 0.4224], ["C", 0.6667, 0.8333, 0.4224], ["C", 0.5, 1.0, 0.4224], ["C", 0.6667, 0.3333, 0.4224], ["C", 0.8333, 0.6667, 0.4224], ["C", 0.8333, 0.1667, 0.4224], ["Si", 1.0, 0.5, 0.3808], ["Si", 0.1667, 0.8333, 0.3808], ["Si", 0.0, 0.0, 0.3808], ["Si", 0.1667, 0.3333, 0.3808], ["Si", 0.3333, 0.6667, 0.3808], ["Si", 0.3333, 0.1667, 0.3808], ["Si", 0.5, 0.5, 0.3808], ["Si", 0.6667, 0.8333, 0.3808], ["Si", 0.5, 1.0, 0.3808], ["Si", 0.6667, 0.3333, 0.3808], ["Si", 0.8333, 0.6667, 0.3808], ["Si", 0.8333, 0.1667, 0.3808], ["C", 0.1667, 0.6667, 0.3669], ["C", 0.3333, 0.0, 0.3669], ["C", 0.1667, 0.1667, 0.3669], ["C", 0.3333, 0.5, 0.3669], ["C", 0.5, 0.8333, 0.3669], ["C", 0.5, 0.3333, 0.3669], ["C", 0.6667, 0.6667, 0.3669], ["C", 0.8333, 0.0, 0.3669], ["C", 0.6667, 0.1667, 0.3669], ["C", 0.8333, 0.5, 0.3669], ["C", 0.0, 0.8333, 0.3669], ["C", 0.0, 0.3333, 0.3669], ["H", 0.1667, 0.6667, 0.3434], ["H", 0.3333, 0.0, 0.3434], ["H", 0.1667, 0.1667, 0.3434], ["H", 0.3333, 0.5, 0.3434], ["H", 0.5, 0.8333, 0.3434], ["H", 0.5, 0.3333, 0.3434], ["H", 0.6667, 0.6667, 0.3434], ["H", 0.8333, 0.0, 0.3434], ["H", 0.6667, 0.1667, 0.3434], ["H", 0.8333, 0.5, 0.3434], ["H", 0.0, 0.8333, 0.3434], ["H", 0.0, 0.3333, 0.3434], ["Si", 0.9971, 0.4998, 0.0001], ["Si", 0.1691, 0.8353, 0.9991], ["Si", 0.9986, 0.9969, 0.9988], ["Si", 0.1675, 0.3335, 0.0011], ["Si", 0.3316, 0.6645, 0.0016], ["Si", 0.3308, 0.1653, 0.0022], ["Si", 0.4971, 0.4983, 0.0006], ["Si", 0.6652, 0.8312, 0.9985], ["Si", 0.5053, 0.9973, 0.9978], ["Si", 0.6635, 0.3314, 0.0006], ["Si", 0.8312, 0.6653, 0.9989], ["Si", 0.8321, 0.1642, 0.0002], ["C", 0.1646, 0.6671, 0.0134], ["C", 0.3372, 0.9997, 0.0131], ["C", 0.1625, 0.1637, 0.014], ["C", 0.3326, 0.4981, 0.0149], ["C", 0.5008, 0.8316, 0.0136], ["C", 0.4975, 0.3329, 0.0147], ["C", 0.6649, 0.6655, 0.013], ["C", 0.8323, 0.9968, 0.0129], ["C", 0.6666, 0.1655, 0.0135], ["C", 0.8311, 0.4998, 0.0134], ["C", 0.9997, 0.8318, 0.013], ["C", 0.9994, 0.3329, 0.0139], ["Si", 0.166, 0.667, 0.0551], ["Si", 0.3345, 0.9996, 0.0549], ["Si", 0.1653, 0.1658, 0.0555], ["Si", 0.3334, 0.4996, 0.0558], ["Si", 0.5007, 0.8335, 0.055], ["Si", 0.4997, 0.3335, 0.0557], ["Si", 0.6663, 0.6668, 0.0549], ["Si", 0.8331, 0.9991, 0.0548], ["Si", 0.6664, 0.1661, 0.055], ["Si", 0.8331, 0.5003, 0.0551], ["Si", 0.9999, 0.833, 0.0548], ["Si", 0.9997, 0.3333, 0.0553], ["C", 0.1667, 0.5, 0.069], ["C", 0.3333, 0.8333, 0.069], ["C", 0.1667, 1.0, 0.069], ["C", 0.3333, 0.3333, 0.069], ["C", 0.5, 0.6667, 0.069], ["C", 0.5, 0.1667, 0.069], ["C", 0.6667, 0.5, 0.069], ["C", 0.8333, 0.8333, 0.069], ["C", 0.6667, 1.0, 0.069], ["C", 0.8333, 0.3333, 0.069], ["C", 0.0, 0.6667, 0.069], ["C", 0.0, 0.1667, 0.069], ["Si", 0.1667, 0.5, 0.1106], ["Si", 0.3333, 0.8333, 0.1106], ["Si", 0.1667, 1.0, 0.1106], ["Si", 0.3333, 0.3333, 0.1106], ["Si", 0.5, 0.6667, 0.1106], ["Si", 0.5, 0.1667, 0.1106], ["Si", 0.6667, 0.5, 0.1106], ["Si", 0.8333, 0.8333, 0.1106], ["Si", 0.6667, 1.0, 0.1106], ["Si", 0.8333, 0.3333, 0.1106], ["Si", 0.0, 0.6667, 0.1106], ["Si", 0.0, 0.1667, 0.1106], ["C", 0.1667, 0.6667, 0.1245], ["C", 0.3333, 0.0, 0.1245], ["C", 0.1667, 0.1667, 0.1245], ["C", 0.3333, 0.5, 0.1245], ["C", 0.5, 0.8333, 0.1245], ["C", 0.5, 0.3333, 0.1245], ["C", 0.6667, 0.6667, 0.1245], ["C", 0.8333, 0.0, 0.1245], ["C", 0.6667, 0.1667, 0.1245], ["C", 0.8333, 0.5, 0.1245], ["C", 0.0, 0.8333, 0.1245], ["C", 0.0, 0.3333, 0.1245], ["Si", 0.1667, 0.6667, 0.166], ["Si", 0.3333, 0.0, 0.166], ["Si", 0.1667, 0.1667, 0.166], ["Si", 0.3333, 0.5, 0.166], ["Si", 0.5, 0.8333, 0.166], ["Si", 0.5, 0.3333, 0.166], ["Si", 0.6667, 0.6667, 0.166], ["Si", 0.8333, 0.0, 0.166], ["Si", 0.6667, 0.1667, 0.166], ["Si", 0.8333, 0.5, 0.166], ["Si", 0.0, 0.8333, 0.166], ["Si", 0.0, 0.3333, 0.166], ["C", 1.0, 0.5, 0.1797], ["C", 0.1667, 0.8333, 0.1797], ["C", 0.0, 0.0, 0.1797], ["C", 0.1667, 0.3333, 0.1797], ["C", 0.3333, 0.6667, 0.1797], ["C", 0.3333, 0.1667, 0.1797], ["C", 0.5, 0.5, 0.1797], ["C", 0.6667, 0.8333, 0.1797], ["C", 0.5, 1.0, 0.1797], ["C", 0.6667, 0.3333, 0.1797], ["C", 0.8333, 0.6667, 0.1797], ["C", 0.8333, 0.1667, 0.1797], ["Si", 1.0, 0.5, 0.2213], ["Si", 0.1667, 0.8333, 0.2213], ["Si", 0.0, 0.0, 0.2213], ["Si", 0.1667, 0.3333, 0.2213], ["Si", 0.3333, 0.6667, 0.2213], ["Si", 0.3333, 0.1667, 0.2213], ["Si", 0.5, 0.5, 0.2213], ["Si", 0.6667, 0.8333, 0.2213], ["Si", 0.5, 1.0, 0.2213], ["Si", 0.6667, 0.3333, 0.2213], ["Si", 0.8333, 0.6667, 0.2213], ["Si", 0.8333, 0.1667, 0.2213], ["C", 0.1667, 0.6667, 0.2351], ["C", 0.3333, 0.0, 0.2351], ["C", 0.1667, 0.1667, 0.2351], ["C", 0.3333, 0.5, 0.2351], ["C", 0.5, 0.8333, 0.2351], ["C", 0.5, 0.3333, 0.2351], ["C", 0.6667, 0.6667, 0.2351], ["C", 0.8333, 0.0, 0.2351], ["C", 0.6667, 0.1667, 0.2351], ["C", 0.8333, 0.5, 0.2351], ["C", 0.0, 0.8333, 0.2351], ["C", 0.0, 0.3333, 0.2351], ["H", 0.1667, 0.6667, 0.2586], ["H", 0.3333, 0.0, 0.2586], ["H", 0.1667, 0.1667, 0.2586], ["H", 0.3333, 0.5, 0.2586], ["H", 0.5, 0.8333, 0.2586], ["H", 0.5, 0.3333, 0.2586], ["H", 0.6667, 0.6667, 0.2586], ["H", 0.8333, 0.0, 0.2586], ["H", 0.6667, 0.1667, 0.2586], ["H", 0.8333, 0.5, 0.2586], ["H", 0.0, 0.8333, 0.2586], ["H", 0.0, 0.3333, 0.2586], ["O", 0.4841, 0.488, 0.9636], ["Hf", 0.1717, 0.9949, 0.9363], ["Hf", 0.6886, 0.5017, 0.6636], ["O", 0.889, 0.6619, 0.8493], ["Hf", 0.5352, 0.5233, 0.7831], ["O", 0.5449, 0.5294, 0.8308], ["O", 0.6433, 0.3296, 0.9655], ["O", 0.4281, 0.3456, 0.7621], ["O", 0.9473, 0.1449, 0.7009], ["O", 0.1559, 0.7956, 0.8111], ["O", 0.9291, 0.2351, 0.8495], ["O", 0.6806, 0.0115, 0.6866], ["O", 0.3929, 0.3973, 0.9107], ["O", 0.7286, 0.6533, 0.895], ["O", 0.3358, 0.1729, 0.6384], ["Hf", 0.1867, 0.601, 0.7879], ["O", 0.1843, 0.8625, 0.6398], ["O", 0.1497, 0.1976, 0.7409], ["Hf", 0.0001, 0.3345, 0.9433], ["O", 0.7199, 0.7486, 0.8023], ["O", 0.7084, 0.5386, 0.7609], ["O", 0.1133, 0.1478, 0.894], ["O", 0.9162, 0.3108, 0.7397], ["Hf", 0.364, 0.5529, 0.9342], ["Hf", 0.4278, 0.0454, 0.7371], ["O", 0.4131, 0.6931, 0.6941], ["O", 0.2201, 0.5301, 0.7475], ["Hf", 0.756, 0.0968, 0.7274], ["Hf", 0.4868, 0.3137, 0.9393], ["Hf", 0.7314, 0.7234, 0.8467], ["O", 0.3794, 0.7543, 0.8176], ["O", 0.3649, 0.1216, 0.9145], ["Al", 0.3357, 0.2752, 0.7296], ["O", 0.5479, 0.9343, 0.7395], ["O", 0.5552, 0.0566, 0.8426], ["Hf", 0.8199, 0.7971, 0.9308], ["O", 0.18, 0.8561, 0.9631], ["Hf", 0.7216, 0.658, 0.7225], ["O", 0.7754, 0.9518, 0.9123], ["Hf", 0.1078, 0.7058, 0.852], ["O", 0.8643, 0.9405, 0.8461], ["Hf", 0.9147, 0.0815, 0.881], ["O", 0.3118, 0.3887, 0.7048], ["O", 0.3868, 0.22, 0.8598], ["O", 0.6457, 0.2099, 0.7358], ["Hf", 0.7903, 0.5043, 0.8831], ["O", 0.124, 0.4449, 0.6838], ["Hf", 0.8573, 0.994, 0.6667], ["O", 0.4288, 0.069, 0.7815], ["Hf", 0.5166, 0.1682, 0.8789], ["O", 0.922, 0.2611, 0.9026], ["O", 0.6713, 0.8644, 0.6396], ["Hf", 0.8549, 0.9539, 0.7942], ["O", 0.4761, 0.7541, 0.9162], ["O", 0.1008, 0.0148, 0.6865], ["O", 0.5612, 0.0168, 0.9022], ["O", 0.7584, 0.068, 0.801], ["Al", 0.2894, 0.2763, 0.881], ["O", 0.3773, 0.9323, 0.6936], ["O", 0.1702, 0.3411, 0.9647], ["O", 0.5251, 0.9886, 0.9626], ["Hf", 0.2739, 0.0255, 0.6697], ["Hf", 0.3643, 0.5116, 0.6689], ["O", 0.8169, 0.8488, 0.6988], ["Hf", 0.4114, 0.7199, 0.7367], ["O", 0.9876, 0.4883, 0.9641], ["O", 0.6617, 0.339, 0.6386], ["O", 0.4995, 0.4925, 0.6377], ["O", 0.2003, 0.9652, 0.7391], ["Hf", 0.7596, 0.2195, 0.8245], ["O", 0.5746, 0.5714, 0.6881], ["Hf", 0.8016, 0.415, 0.7527], ["O", 0.8225, 0.6605, 0.6386], ["Hf", 0.0779, 0.4203, 0.8737], ["O", 0.8791, 0.1872, 0.6398], ["O", 0.0052, 0.5872, 0.7683], ["O", 0.9867, 0.996, 0.636], ["O", 0.6716, 0.8342, 0.9617], ["O", 0.9247, 0.7806, 0.7411], ["Al", 0.606, 0.9315, 0.935], ["O", 0.3288, 0.6516, 0.9664], ["O", 0.7696, 0.3447, 0.793], ["O", 0.9896, 0.4894, 0.637], ["Hf", 0.106, 0.3475, 0.7218], ["O", 0.4897, 0.0069, 0.637], ["Hf", 0.4938, 0.8753, 0.6665], ["O", 0.3192, 0.1685, 0.966], ["O", 0.9942, 0.5527, 0.8864], ["O", 0.8428, 0.9942, 0.7511], ["O", 0.1848, 0.362, 0.6373], ["O", 0.3954, 0.178, 0.7082], ["Hf", 0.0147, 0.9916, 0.7257], ["O", 0.2912, 0.7896, 0.764], ["O", 0.2661, 0.6443, 0.8705], ["O", 0.0883, 0.5268, 0.83], ["Hf", 0.3827, 0.5753, 0.838], ["O", 0.2981, 0.8979, 0.8612], ["O", 0.2451, 0.3899, 0.8593], ["Hf", 0.4517, 0.8398, 0.8771], ["O", 0.3651, 0.6782, 0.6393], ["O", 0.6318, 0.3429, 0.9074], ["Al", 0.0269, 0.3632, 0.652], ["O", 0.5534, 0.6609, 0.7489], ["O", 0.0034, 0.9884, 0.962], ["Hf", 0.0859, 0.8153, 0.7684], ["O", 0.0379, 0.9544, 0.7881], ["O", 0.0068, 0.8595, 0.9116], ["O", 0.7762, 0.516, 0.7046], ["O", 0.3359, 0.5212, 0.7961], ["O", 0.8228, 0.6725, 0.963], ["O", 0.1727, 0.4649, 0.9149], ["Hf", 0.3811, 0.9404, 0.8142], ["O", 0.5604, 0.7527, 0.8585], ["O", 0.8402, 0.1649, 0.9642], ["O", 0.7085, 0.3319, 0.8567]]}, "structure_after_r2scan": {"lattice_angstrom": [[9.228, 5.328, 0.0], [-9.228, 5.328, 0.0], [0.0, 0.0, 45.519]], "sites_fractional": [["Si", 0.9993, 0.5026, 0.6017], ["Si", 0.1698, 0.8383, 0.6037], ["Si", 0.9997, 0.0002, 0.6009], ["Si", 0.1727, 0.3375, 0.6006], ["Si", 0.338, 0.6689, 0.6026], ["Si", 0.3348, 0.1683, 0.6026], ["Si", 0.5011, 0.4994, 0.6011], ["Si", 0.6676, 0.8384, 0.6026], ["Si", 0.4989, 0.0031, 0.6014], ["Si", 0.6674, 0.3341, 0.6024], ["Si", 0.834, 0.6684, 0.6023], ["Si", 0.8409, 0.1699, 0.6028], ["C", 0.1698, 0.6699, 0.5898], ["C", 0.3338, 0.0028, 0.5879], ["C", 0.1683, 0.1684, 0.5884], ["C", 0.3373, 0.5034, 0.5878], ["C", 0.5011, 0.8362, 0.5884], ["C", 0.5011, 0.3335, 0.588], ["C", 0.6673, 0.6702, 0.5891], ["C", 0.8336, 0.002, 0.588], ["C", 0.6711, 0.1685, 0.5896], ["C", 0.8331, 0.5018, 0.5881], ["C", 0.0015, 0.8335, 0.5887], ["C", 0.0036, 0.3362, 0.5879], ["Si", 0.1675, 0.6676, 0.5475], ["Si", 0.3329, 0.0003, 0.5468], ["Si", 0.1671, 0.1669, 0.5468], ["Si", 0.334, 0.5008, 0.5465], ["Si", 0.5, 0.8336, 0.5469], ["Si", 0.5, 0.3329, 0.5468], ["Si", 0.6668, 0.6675, 0.5471], ["Si", 0.8328, 0.0003, 0.5467], ["Si", 0.6678, 0.1671, 0.5473], ["Si", 0.8331, 0.5003, 0.5469], ["Si", 0.0004, 0.8328, 0.5471], ["Si", 0.0003, 0.3334, 0.5467], ["C", 0.1667, 0.5, 0.533], ["C", 0.3333, 0.8333, 0.533], ["C", 0.1667, 1.0, 0.533], ["C", 0.3333, 0.3333, 0.533], ["C", 0.5, 0.6667, 0.533], ["C", 0.5, 0.1667, 0.533], ["C", 0.6667, 0.5, 0.533], ["C", 0.8333, 0.8333, 0.533], ["C", 0.6667, 1.0, 0.533], ["C", 0.8333, 0.3333, 0.533], ["C", 0.0, 0.6667, 0.533], ["C", 0.0, 0.1667, 0.533], ["Si", 0.1667, 0.5, 0.4914], ["Si", 0.3333, 0.8333, 0.4914], ["Si", 0.1667, 1.0, 0.4914], ["Si", 0.3333, 0.3333, 0.4914], ["Si", 0.5, 0.6667, 0.4914], ["Si", 0.5, 0.1667, 0.4914], ["Si", 0.6667, 0.5, 0.4914], ["Si", 0.8333, 0.8333, 0.4914], ["Si", 0.6667, 1.0, 0.4914], ["Si", 0.8333, 0.3333, 0.4914], ["Si", 0.0, 0.6667, 0.4914], ["Si", 0.0, 0.1667, 0.4914], ["C", 0.1667, 0.6667, 0.4776], ["C", 0.3333, 0.0, 0.4776], ["C", 0.1667, 0.1667, 0.4776], ["C", 0.3333, 0.5, 0.4776], ["C", 0.5, 0.8333, 0.4776], ["C", 0.5, 0.3333, 0.4776], ["C", 0.6667, 0.6667, 0.4776], ["C", 0.8333, 0.0, 0.4776], ["C", 0.6667, 0.1667, 0.4776], ["C", 0.8333, 0.5, 0.4776], ["C", 0.0, 0.8333, 0.4776], ["C", 0.0, 0.3333, 0.4776], ["Si", 0.1667, 0.6667, 0.4361], ["Si", 0.3333, 0.0, 0.4361], ["Si", 0.1667, 0.1667, 0.4361], ["Si", 0.3333, 0.5, 0.4361], ["Si", 0.5, 0.8333, 0.4361], ["Si", 0.5, 0.3333, 0.4361], ["Si", 0.6667, 0.6667, 0.4361], ["Si", 0.8333, 0.0, 0.4361], ["Si", 0.6667, 0.1667, 0.4361], ["Si", 0.8333, 0.5, 0.4361], ["Si", 0.0, 0.8333, 0.4361], ["Si", 0.0, 0.3333, 0.4361], ["C", 1.0, 0.5, 0.4224], ["C", 0.1667, 0.8333, 0.4224], ["C", 0.0, 0.0, 0.4224], ["C", 0.1667, 0.3333, 0.4224], ["C", 0.3333, 0.6667, 0.4224], ["C", 0.3333, 0.1667, 0.4224], ["C", 0.5, 0.5, 0.4224], ["C", 0.6667, 0.8333, 0.4224], ["C", 0.5, 1.0, 0.4224], ["C", 0.6667, 0.3333, 0.4224], ["C", 0.8333, 0.6667, 0.4224], ["C", 0.8333, 0.1667, 0.4224], ["Si", 1.0, 0.5, 0.3808], ["Si", 0.1667, 0.8333, 0.3808], ["Si", 0.0, 0.0, 0.3808], ["Si", 0.1667, 0.3333, 0.3808], ["Si", 0.3333, 0.6667, 0.3808], ["Si", 0.3333, 0.1667, 0.3808], ["Si", 0.5, 0.5, 0.3808], ["Si", 0.6667, 0.8333, 0.3808], ["Si", 0.5, 1.0, 0.3808], ["Si", 0.6667, 0.3333, 0.3808], ["Si", 0.8333, 0.6667, 0.3808], ["Si", 0.8333, 0.1667, 0.3808], ["C", 0.1667, 0.6667, 0.3669], ["C", 0.3333, 0.0, 0.3669], ["C", 0.1667, 0.1667, 0.3669], ["C", 0.3333, 0.5, 0.3669], ["C", 0.5, 0.8333, 0.3669], ["C", 0.5, 0.3333, 0.3669], ["C", 0.6667, 0.6667, 0.3669], ["C", 0.8333, 0.0, 0.3669], ["C", 0.6667, 0.1667, 0.3669], ["C", 0.8333, 0.5, 0.3669], ["C", 0.0, 0.8333, 0.3669], ["C", 0.0, 0.3333, 0.3669], ["H", 0.1667, 0.6667, 0.3434], ["H", 0.3333, 0.0, 0.3434], ["H", 0.1667, 0.1667, 0.3434], ["H", 0.3333, 0.5, 0.3434], ["H", 0.5, 0.8333, 0.3434], ["H", 0.5, 0.3333, 0.3434], ["H", 0.6667, 0.6667, 0.3434], ["H", 0.8333, 0.0, 0.3434], ["H", 0.6667, 0.1667, 0.3434], ["H", 0.8333, 0.5, 0.3434], ["H", 0.0, 0.8333, 0.3434], ["H", 0.0, 0.3333, 0.3434], ["Si", 0.9957, 0.4982, 0.9998], ["Si", 0.167, 0.8339, 0.9988], ["Si", 0.9968, 0.996, 0.999], ["Si", 0.1668, 0.3324, 0.0012], ["Si", 0.3304, 0.6633, 0.0014], ["Si", 0.3289, 0.1634, 0.0022], ["Si", 0.4964, 0.4966, 0.0008], ["Si", 0.6635, 0.8292, 0.9989], ["Si", 0.5033, 0.9952, 0.9979], ["Si", 0.6624, 0.3295, 0.0006], ["Si", 0.83, 0.6637, 0.9991], ["Si", 0.8305, 0.1622, 0.0002], ["C", 0.1634, 0.6658, 0.0131], ["C", 0.3355, 0.998, 0.0129], ["C", 0.1616, 0.1629, 0.0141], ["C", 0.332, 0.4974, 0.0148], ["C", 0.499, 0.8298, 0.0137], ["C", 0.4964, 0.331, 0.0146], ["C", 0.6641, 0.6639, 0.0131], ["C", 0.8307, 0.9954, 0.013], ["C", 0.6653, 0.1639, 0.0134], ["C", 0.8301, 0.4982, 0.0133], ["C", 0.9983, 0.8307, 0.0129], ["C", 0.9984, 0.3316, 0.0138], ["Si", 0.1657, 0.6668, 0.055], ["Si", 0.3343, 0.9993, 0.0548], ["Si", 0.1651, 0.1656, 0.0555], ["Si", 0.3333, 0.4994, 0.0558], ["Si", 0.5003, 0.8331, 0.0551], ["Si", 0.4994, 0.3331, 0.0557], ["Si", 0.666, 0.6664, 0.055], ["Si", 0.8328, 0.9988, 0.0549], ["Si", 0.6661, 0.1658, 0.055], ["Si", 0.8329, 0.4999, 0.055], ["Si", 0.9997, 0.8328, 0.0547], ["Si", 0.9996, 0.3331, 0.0553], ["C", 0.1667, 0.5, 0.069], ["C", 0.3333, 0.8333, 0.069], ["C", 0.1667, 1.0, 0.069], ["C", 0.3333, 0.3333, 0.069], ["C", 0.5, 0.6667, 0.069], ["C", 0.5, 0.1667, 0.069], ["C", 0.6667, 0.5, 0.069], ["C", 0.8333, 0.8333, 0.069], ["C", 0.6667, 1.0, 0.069], ["C", 0.8333, 0.3333, 0.069], ["C", 0.0, 0.6667, 0.069], ["C", 0.0, 0.1667, 0.069], ["Si", 0.1667, 0.5, 0.1106], ["Si", 0.3333, 0.8333, 0.1106], ["Si", 0.1667, 1.0, 0.1106], ["Si", 0.3333, 0.3333, 0.1106], ["Si", 0.5, 0.6667, 0.1106], ["Si", 0.5, 0.1667, 0.1106], ["Si", 0.6667, 0.5, 0.1106], ["Si", 0.8333, 0.8333, 0.1106], ["Si", 0.6667, 1.0, 0.1106], ["Si", 0.8333, 0.3333, 0.1106], ["Si", 0.0, 0.6667, 0.1106], ["Si", 0.0, 0.1667, 0.1106], ["C", 0.1667, 0.6667, 0.1245], ["C", 0.3333, 0.0, 0.1245], ["C", 0.1667, 0.1667, 0.1245], ["C", 0.3333, 0.5, 0.1245], ["C", 0.5, 0.8333, 0.1245], ["C", 0.5, 0.3333, 0.1245], ["C", 0.6667, 0.6667, 0.1245], ["C", 0.8333, 0.0, 0.1245], ["C", 0.6667, 0.1667, 0.1245], ["C", 0.8333, 0.5, 0.1245], ["C", 0.0, 0.8333, 0.1245], ["C", 0.0, 0.3333, 0.1245], ["Si", 0.1667, 0.6667, 0.166], ["Si", 0.3333, 0.0, 0.166], ["Si", 0.1667, 0.1667, 0.166], ["Si", 0.3333, 0.5, 0.166], ["Si", 0.5, 0.8333, 0.166], ["Si", 0.5, 0.3333, 0.166], ["Si", 0.6667, 0.6667, 0.166], ["Si", 0.8333, 0.0, 0.166], ["Si", 0.6667, 0.1667, 0.166], ["Si", 0.8333, 0.5, 0.166], ["Si", 0.0, 0.8333, 0.166], ["Si", 0.0, 0.3333, 0.166], ["C", 1.0, 0.5, 0.1797], ["C", 0.1667, 0.8333, 0.1797], ["C", 0.0, 0.0, 0.1797], ["C", 0.1667, 0.3333, 0.1797], ["C", 0.3333, 0.6667, 0.1797], ["C", 0.3333, 0.1667, 0.1797], ["C", 0.5, 0.5, 0.1797], ["C", 0.6667, 0.8333, 0.1797], ["C", 0.5, 1.0, 0.1797], ["C", 0.6667, 0.3333, 0.1797], ["C", 0.8333, 0.6667, 0.1797], ["C", 0.8333, 0.1667, 0.1797], ["Si", 1.0, 0.5, 0.2213], ["Si", 0.1667, 0.8333, 0.2213], ["Si", 0.0, 0.0, 0.2213], ["Si", 0.1667, 0.3333, 0.2213], ["Si", 0.3333, 0.6667, 0.2213], ["Si", 0.3333, 0.1667, 0.2213], ["Si", 0.5, 0.5, 0.2213], ["Si", 0.6667, 0.8333, 0.2213], ["Si", 0.5, 1.0, 0.2213], ["Si", 0.6667, 0.3333, 0.2213], ["Si", 0.8333, 0.6667, 0.2213], ["Si", 0.8333, 0.1667, 0.2213], ["C", 0.1667, 0.6667, 0.2351], ["C", 0.3333, 0.0, 0.2351], ["C", 0.1667, 0.1667, 0.2351], ["C", 0.3333, 0.5, 0.2351], ["C", 0.5, 0.8333, 0.2351], ["C", 0.5, 0.3333, 0.2351], ["C", 0.6667, 0.6667, 0.2351], ["C", 0.8333, 0.0, 0.2351], ["C", 0.6667, 0.1667, 0.2351], ["C", 0.8333, 0.5, 0.2351], ["C", 0.0, 0.8333, 0.2351], ["C", 0.0, 0.3333, 0.2351], ["H", 0.1667, 0.6667, 0.2586], ["H", 0.3333, 0.0, 0.2586], ["H", 0.1667, 0.1667, 0.2586], ["H", 0.3333, 0.5, 0.2586], ["H", 0.5, 0.8333, 0.2586], ["H", 0.5, 0.3333, 0.2586], ["H", 0.6667, 0.6667, 0.2586], ["H", 0.8333, 0.0, 0.2586], ["H", 0.6667, 0.1667, 0.2586], ["H", 0.8333, 0.5, 0.2586], ["H", 0.0, 0.8333, 0.2586], ["H", 0.0, 0.3333, 0.2586], ["O", 0.4835, 0.4843, 0.9637], ["Hf", 0.1638, 0.9931, 0.9365], ["Hf", 0.685, 0.4979, 0.6629], ["O", 0.8815, 0.6468, 0.8493], ["Hf", 0.5283, 0.5083, 0.7836], ["O", 0.5378, 0.5175, 0.8314], ["O", 0.6428, 0.3263, 0.9653], ["O", 0.418, 0.3322, 0.7623], ["O", 0.9385, 0.128, 0.7018], ["O", 0.1484, 0.7768, 0.8111], ["O", 0.9241, 0.2174, 0.85], ["O", 0.6746, 0.9967, 0.6871], ["O", 0.3905, 0.3902, 0.9108], ["O", 0.7213, 0.641, 0.895], ["O", 0.3325, 0.1668, 0.6385], ["Hf", 0.1784, 0.585, 0.7878], ["O", 0.1806, 0.8564, 0.6394], ["O", 0.1416, 0.182, 0.7407], ["Hf", 0.9976, 0.33, 0.9438], ["O", 0.7144, 0.7328, 0.8025], ["O", 0.6982, 0.518, 0.7608], ["O", 0.1139, 0.1359, 0.8953], ["O", 0.9069, 0.2919, 0.7407], ["Hf", 0.358, 0.5423, 0.9352], ["Hf", 0.4186, 0.0291, 0.7368], ["O", 0.404, 0.6812, 0.6942], ["O", 0.2105, 0.5102, 0.7477], ["Hf", 0.7463, 0.0783, 0.7283], ["Hf", 0.4839, 0.3075, 0.94], ["Hf", 0.7235, 0.71, 0.8474], ["O", 0.3735, 0.7434, 0.8168], ["O", 0.3614, 0.1159, 0.9149], ["Al", 0.3275, 0.2628, 0.7297], ["O", 0.5369, 0.9154, 0.7391], ["O", 0.5481, 0.0401, 0.8438], ["Hf", 0.809, 0.7847, 0.9309], ["O", 0.1735, 0.8538, 0.9627], ["Hf", 0.7152, 0.642, 0.7228], ["O", 0.7677, 0.9419, 0.9122], ["Hf", 0.0996, 0.6905, 0.8521], ["O", 0.8585, 0.9258, 0.8468], ["Hf", 0.9139, 0.0675, 0.882], ["O", 0.3019, 0.3736, 0.7043], ["O", 0.384, 0.2081, 0.8601], ["O", 0.6365, 0.1929, 0.7364], ["Hf", 0.7847, 0.4912, 0.8829], ["O", 0.1132, 0.4305, 0.6843], ["Hf", 0.8518, 0.9806, 0.6669], ["O", 0.4155, 0.0477, 0.7815], ["Hf", 0.5129, 0.1583, 0.8802], ["O", 0.9214, 0.2472, 0.9031], ["O", 0.6679, 0.8579, 0.6393], ["Hf", 0.8489, 0.9372, 0.7948], ["O", 0.4726, 0.743, 0.9165], ["O", 0.0929, 0.0003, 0.6864], ["O", 0.5525, 0.0049, 0.9029], ["O", 0.7498, 0.05, 0.8014], ["Al", 0.2882, 0.266, 0.8816], ["O", 0.3707, 0.9225, 0.6931], ["O", 0.1708, 0.3412, 0.9646], ["O", 0.522, 0.9842, 0.9627], ["Hf", 0.2685, 0.0167, 0.6693], ["Hf", 0.3582, 0.5013, 0.6688], ["O", 0.8108, 0.832, 0.6986], ["Hf", 0.4016, 0.7002, 0.7368], ["O", 0.9867, 0.4858, 0.9637], ["O", 0.661, 0.3369, 0.6383], ["O", 0.4966, 0.4892, 0.6376], ["O", 0.1907, 0.9484, 0.7389], ["Hf", 0.7524, 0.1988, 0.8259], ["O", 0.5651, 0.5576, 0.6887], ["Hf", 0.7927, 0.3948, 0.7545], ["O", 0.8194, 0.658, 0.6384], ["Hf", 0.0738, 0.4061, 0.8741], ["O", 0.875, 0.1815, 0.6397], ["O", 0.9951, 0.5685, 0.7688], ["O", 0.9852, 0.9941, 0.6361], ["O", 0.6669, 0.828, 0.962], ["O", 0.9163, 0.7643, 0.7418], ["Al", 0.5994, 0.9223, 0.9356], ["O", 0.3273, 0.6493, 0.9661], ["O", 0.7609, 0.3231, 0.7943], ["O", 0.989, 0.4864, 0.637], ["Hf", 0.0953, 0.3303, 0.7216], ["O", 0.4864, 0.999, 0.6372], ["Hf", 0.4877, 0.8654, 0.6664], ["O", 0.3157, 0.1652, 0.966], ["O", 0.9872, 0.5369, 0.8862], ["O", 0.8333, 0.9745, 0.7515], ["O", 0.1812, 0.358, 0.6371], ["O", 0.3875, 0.1649, 0.7087], ["Hf", 0.0081, 0.9753, 0.7258], ["O", 0.2779, 0.7686, 0.7626], ["O", 0.2607, 0.6315, 0.8704], ["O", 0.0844, 0.511, 0.8304], ["Hf", 0.3754, 0.5635, 0.8381], ["O", 0.2873, 0.8818, 0.8618], ["O", 0.2407, 0.3764, 0.8595], ["Hf", 0.445, 0.8267, 0.8779], ["O", 0.3619, 0.6712, 0.6391], ["O", 0.628, 0.3343, 0.9078], ["Al", 0.0219, 0.3572, 0.6516], ["O", 0.5454, 0.6445, 0.7492], ["O", 0.0013, 0.9908, 0.9622], ["Hf", 0.0785, 0.7989, 0.7686], ["O", 0.0323, 0.9386, 0.7886], ["O", 0.997, 0.8538, 0.9119], ["O", 0.7717, 0.5068, 0.7035], ["O", 0.331, 0.5089, 0.7962], ["O", 0.8207, 0.6682, 0.9632], ["O", 0.169, 0.4569, 0.9149], ["Hf", 0.3722, 0.9276, 0.8155], ["O", 0.5533, 0.7426, 0.8582], ["O", 0.8386, 0.161, 0.9642], ["O", 0.704, 0.3178, 0.8571]]}, "definitions": "The barrier for holes is the channel's valence edge less the insulator's, and that for electrons is the insulator's conduction edge less the channel's. By our own rule, the glass's valence edge passes over one filled level for every 20 anions, which in oxides usually puts it 0.2 to 0.7 eV under the highest, and with nitrogen can put it further. Its conduction edge passes over up to as many empty levels that are spread over fewer than ten atoms.", "run_times": ["r²SCAN and HSE06 on the channel's crystal (8 atoms): 8 s on 16 vCPUs (Intel Xeon).", "melt, quench and vibrations of the glass with PET-MAD, 6 runs (103 atoms): 2,058 to 2,235 s each on 4 vCPUs (AMD EPYC).", "r²SCAN relaxation of the glass in the DFT code, 6 runs (103 atoms): 117 to 565 s each on 16 vCPUs (AMD EPYC, Intel Xeon).", "levels of the glass in the DFT code, once with HSE06 and twice with dielectric-dependent PBE0, 6 runs (103 atoms): 446 to 1,844 s each on 16 vCPUs (AMD EPYC, Intel Xeon).", "melt and quench of the insulator on the channel with PET-MAD, 10 runs (283 atoms): 1,104 to 4,761 s each on 16 vCPUs (AMD EPYC, Intel Xeon).", "r²SCAN relaxation of the stack in the DFT code, 10 runs (379 atoms): 245 to 524 s each on 16 vCPUs (AMD EPYC, Intel Xeon)."]}